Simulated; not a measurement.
{"formula": "MgIr3In2", "space_group": "P4/mmm", "property": "relaxed structure and formation energy", "method": {"name": "r²SCAN", "program": "our DFT code", "known_error": "On alloys and other crystals with few anions or none in our tests, it missed measured formation enthalpies by 0.05 eV per atom and volumes by 1.5% on average. Its competing phases and elements may have used any of our builds. Put on one zero, their energies agreed within 0.13 meV per atom in nine of ten, but about one magnetic run in fifty ended in another state."}, "notes": ["The values with spin–orbit coupling rest on a further run, with no atom moved. All the others leave it out. In our tests on six compounds, our DFT code and VASP differed by 0.01 eV per atom on average in the coupling's effect on the formation energy.", "The hull is built from a list of measured and predicted phases of these elements, in the same method. Most of those were relaxed by a learned potential and then loosely by DFT, which in a few left the potential's cell as it was.", "In our tests the cohesive energies of 22 transition metals missed by 0.4 eV per atom on average, and a compound carries its elements' errors in proportion.", "The states at the Fermi level are averaged over about 0.1 eV.", "A label such as Ir1 counts that element's sites, in the structure's order.", "The formation energy is relative to hcp Mg, fcc Ir and tetragonal In.", "Our list of phases has no other structure of this formula, so none was compared."], "values": {"formation_energy_eV_per_atom": -0.259, "energy_above_hull_meV_per_atom": 49, "cohesive_energy_eV_per_atom": 4.91, "band_gap_eV": 0.0, "states_at_fermi_level_per_eV_per_atom": 0.2, "unenhanced_sommerfeld_coefficient_mJ_per_K2_per_mol_of_atoms": 0.48, "density_g_per_cm3": 14.32, "volume_Å3_per_atom": 16.05, "magnetic_order": "none", "formation_energy_with_spin_orbit_eV_per_atom": -0.232, "band_gap_with_spin_orbit_eV": 0.0, "states_at_fermi_level_with_spin_orbit_per_eV_per_atom": 0.21, "dimensions_of_bonding": 3, "is_polar": false, "nearest_neighbours_Å": {"Mg–Ir": 2.72, "Ir–In": 2.75}, "neighbours": {"Mg": "8 Ir at 2.72 Å, 2 In at 3.09 Å and 4 Mg at 3.19 Å", "Ir1": "8 In at 2.79 Å and 6 Ir (4 at 3.19 and 2 at 3.22 Å)", "Ir2": "4 Mg at 2.72 Å, 4 In at 2.75 Å and 6 Ir (1 at 3.03, 4 at 3.19 and 1 at 3.22 Å)", "In": "8 Ir (4 at 2.75 and 4 at 2.79 Å), 1 Mg at 3.09 Å and 4 In at 3.19 Å"}, "lowest_mixture_of_other_formulas": [{"formula": "IrIn2", "space_group": "Fm-3m", "share_of_atoms": 0.5, "formation_energy_eV_per_atom": -0.282, "structure_is_from": "Alexandria"}, {"formula": "Mg2Ir3", "space_group": "C2/m", "share_of_atoms": 0.278, "formation_energy_eV_per_atom": -0.377, "structure_is_from": "the Materials Project"}, {"formula": "MgIr3", "space_group": "Imm2", "share_of_atoms": 0.222, "formation_energy_eV_per_atom": -0.28, "structure_is_by_analogy": true}], "energy_above_that_mixture_meV_per_atom": 49}, "structure": {"cell": {"a": 3.188, "c": 9.474}, "sites": [["Mg", "1a", 0, 0, 0], ["Ir", "1d", 0.5, 0.5, 0.5], ["Ir", "2h", 0.5, 0.5, 0.1599], ["In", "2g", 0, 0, 0.3258]], "relaxed_in": "r²SCAN", "before_relaxation": {"source": "a guess, made by putting other elements into a known structure and scaling its cell", "space_group": "P4/mmm", "cell": {"a": 3.194, "c": 9.717}, "sites": [["Mg", "1a", 0, 0, 0], ["Ir", "1d", 0.5, 0.5, 0.5], ["Ir", "2h", 0.5, 0.5, 0.181], ["In", "2g", 0, 0, 0.3336]]}}, "notes_on_the_results": {"notes": ["DFT reaches this structure both by itself and after a learned potential has taken the relaxation's first steps. No distortion of lower symmetry was looked for, except any that an order of spins or orbitals brings, so the crystal may be unstable against one.", "No lower state came from starting with parallel spins."]}, "run_times": {"relaxation_and_ground_state": ["The learned potential PET-MAD, first guess at the structure, which DFT may not use (6 atoms): 12 s on 4 vCPUs (AMD EPYC).", "Our DFT code, r²SCAN single point, 6 runs (6 atoms): from 6 s (324 k-points, light settings) to 11 s (324 k-points, spin-polarised, light settings) on 4 vCPUs (AMD EPYC), summing to 54 s.", "Our DFT code, r²SCAN relaxation, 2 runs (6 atoms): 14 s (144 k-points, 6 steps) and 18 s (384 k-points, 5 steps) on 4 vCPUs (AMD EPYC).", "Our DFT code, r²SCAN relaxation (6 atoms, 968 k-points, 4 steps): 8 s on 16 vCPUs (AMD EPYC).", "Our DFT code, r²SCAN single point with band energies (6 atoms, 432 k-points, bands at 234 k-points): 19 s on 4 vCPUs (AMD EPYC).", "Our DFT code, r²SCAN single point with density of states (6 atoms, 243 k-points, 1,944-point k-mesh for the density of states): 11 s on 4 vCPUs (AMD EPYC).", "Our DFT code, r²SCAN+SOC single point with density of states (6 atoms, 243 k-points, 1,944-point k-mesh for the density of states): 17 s on 16 vCPUs (AMD EPYC).", "Together these used 15 vCPU-minutes."]}}